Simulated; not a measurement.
{"formula": "RbLuCoO3", "space_group": "Cmcm", "property": "refractive index and optical absorption", "method": {"name": "r²SCAN+U by independent particles, moved to HSE06's gap, without excitons, local fields, phonons or spin–orbit coupling", "program": "dft", "known_error": "We have no test on magnets, and in our tests on 54 other crystals with direct gaps over 1.2 eV, it missed the refractive index measured below the gap by 3% on average."}, "notes": ["In a magnet one shift for all transitions is crude, and those within an ion's own shell, which colour many such crystals, are missing.", "r²SCAN puts lutetium's filled 4f level too high, so it may form the valence top here or mix into it, where a real crystal's doesn't.", "The onsets share the error of HSE06's gap. In our tests on 44 magnetic insulators of 3d metals, HSE06 missed the measured gap, mostly an edge of absorption, by 0.7 eV on average, and was usually too wide.", "The remaining notes are on the crystal's structure and ground state.", "In our tests on oxides, the gap in r²SCAN with a U missed measured ones by 0.5 eV on average, and was about as often too wide as too narrow.", "r²SCAN+U can choose the wrong magnetic order, or give one to a crystal that really has none."], "values": {"refractive_index_at_long_wavelengths": 1.84, "electronic_permittivity": 3.38, "refractive_index_at_589_nm": 1.88, "refractive_index_at_589_nm_by_polarisation": {"along a": 1.9, "along b": 1.8, "along c": 1.92}, "birefringence_at_long_wavelengths": 0.11, "birefringence_at_589_nm": 0.125, "abbe_number": 30, "onset_of_direct_absorption_at_1_per_μm_eV": 3.61, "onset_above_band_gap_eV": 0.03, "onset_of_direct_absorption_at_10_per_μm_eV": 5.1, "direct_absorption_at_589_nm_per_μm": 0, "efficiency_of_an_ideal_solar_cell_0.5_μm_thick_by_direct_absorption_percent": 0.7}, "structure": {"cell": {"a": 3.468, "b": 12.748, "c": 8.961}, "sites": [["Rb", "4c", 0, 0.28, 0.25], ["Lu", "4a", 0, 0, 0], ["Co", "4c", 0, 0.5538, 0.25], ["O", "4c", 0, 0.97, 0.25], ["O", "8f", 0, 0.3935, 0.5496]], "relaxed_in": "r²SCAN+U (U = 2.3 eV on Co)", "starting_structure": "a calculated one from the Open Quantum Materials Database"}, "ground_state": {"method": "r²SCAN+U", "program": "dft", "energy_above_hull_meV_per_atom": 68, "magnetic_order": "antiferromagnetic"}, "notes_on_the_results": {"notes": ["Every transition is moved up by 1.09 eV, which makes the least direct gap 3.58 eV, as in HSE06. That is also its band gap.", "The transition across r²SCAN+U's least direct gap is weak: its Kane energy 2|p|²/m is 0.07 eV, as a mean over polarisations (0.19 along a, 0.00 along b and 0.00 along c). The first transition at that point whose mean Kane energy is 1 eV or more lies 1.17 eV higher.", "Some polarisation reaches 1 per μm at 3.58 eV, and at 4.15 eV all of them do, a spread of 0.57 eV. By axis, it is first reached at 3.58 eV along a, 4.15 eV along b and 3.88 eV along c.", "Up to 11 eV, the mean ε₂, smoothed by 0.1 eV, has peaks of 2.8 at 7.4 eV, 3.7 at 9.2 eV and 3.4 at 9.9 eV."]}, "run_times": {"this_property": ["HSE06 single point with band energies (24 atoms, 20 k-points, bands at 8 k-points, spin-polarised): 57 s on 16 vCPUs (Intel Xeon).", "r²SCAN+U single point with independent-particle optics (24 atoms, 120 k-points, 60-point k-mesh for the optics, 259 bands, k·p interpolation between the k-points, spin-polarised): 4.2 min on 16 vCPUs (Intel Xeon).", "r²SCAN+U single point with independent-particle optics (24 atoms, 120 k-points, 1 k-point for the optics, 76 empty bands, spin-polarised): 41 s on 16 vCPUs (AMD EPYC).", "Together these used 93 vCPU-minutes."]}}